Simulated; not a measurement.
{"formula": "NbW6Mo", "space_group": "P4/mmm", "property": "relaxed structure and formation energy", "method": {"name": "r²SCAN", "program": "dft", "known_error": "On alloys and other crystals with few anions or none in our tests, it missed measured formation enthalpies by 0.05 eV per atom and volumes by 1.5% on average. Its competing phases and elements may have used any of our builds. Put on one zero, their energies agreed within 0.13 meV per atom in nine of ten, but about one magnetic run in fifty ended in another state."}, "notes": ["A learned potential took the relaxation's first steps, and DFT finished it. No distortion of lower symmetry was looked for, except any that an order of spins or orbitals brings, so the crystal may be unstable against one.", "The values with spin–orbit coupling rest on a further run, with no atom moved. All the others leave it out.", "The hull is built from a list of measured and predicted phases of these elements, in the same method. Most of those were relaxed by a learned potential and then loosely by DFT, which in a few left the potential's cell as it was.", "In our tests the cohesive energies of 22 transition metals missed by 0.4 eV per atom on average, and a compound carries its elements' errors in proportion.", "The states at the Fermi level are averaged over about 0.1 eV.", "A label such as W1 counts that element's sites, in the structure's order.", "The formation energy is relative to bcc Nb, bcc W and bcc Mo.", "Our list of phases has no other structure of this formula, so none was compared."], "values": {"formation_energy_eV_per_atom": -0.036, "energy_above_hull_meV_per_atom": 9, "cohesive_energy_eV_per_atom": 7.52, "band_gap_eV": 0.0, "states_at_fermi_level_per_eV_per_atom": 0.35, "unenhanced_sommerfeld_coefficient_mJ_per_K2_per_mol_of_atoms": 0.81, "density_g_per_cm3": 16.66, "volume_Å3_per_atom": 16.09, "magnetic_order": "none", "formation_energy_with_spin_orbit_eV_per_atom": -0.029, "band_gap_with_spin_orbit_eV": 0.0, "states_at_fermi_level_with_spin_orbit_per_eV_per_atom": 0.35, "dimensions_of_bonding": 3, "is_polar": false, "nearest_neighbours_Å": {"W–Mo": 2.75, "W–W": 2.75, "Nb–W": 2.76}, "neighbours": {"Nb": "14 W (8 at 2.76, 4 at 3.18 and 2 at 3.19 Å)", "W1": "8 W at 2.75 Å, 4 Mo at 3.18 Å and 2 Nb at 3.19 Å", "W2": "8 W at 2.76 Å, 4 Nb at 3.18 Å and 2 Mo at 3.19 Å", "W3": "10 W (4 at 2.75 to 2.76 and 6 at 3.15 to 3.22 Å), 2 Mo at 2.75 Å and 2 Nb at 2.76 Å", "Mo": "14 W (8 at 2.75, 4 at 3.18 and 2 at 3.19 Å)"}, "lowest_mixture_of_other_formulas": [{"formula": "NbW5", "space_group": "Cmmm", "share_of_atoms": 0.375, "formation_energy_eV_per_atom": -0.05, "structure_is_from": "Alexandria"}, {"formula": "W", "share_of_atoms": 0.344}, {"formula": "Nb2W3Mo4", "space_group": "P-3m1", "share_of_atoms": 0.281, "formation_energy_eV_per_atom": -0.096, "structure_is_from": "Alexandria"}], "energy_above_that_mixture_meV_per_atom": 9}, "structure": {"cell": {"a": 4.495, "c": 6.371}, "sites": [["Nb", "1a", 0, 0, 0], ["W", "1b", 0, 0, 0.5], ["W", "1c", 0.5, 0.5, 0], ["W", "4i", 0, 0.5, 0.2525], ["Mo", "1d", 0.5, 0.5, 0.5]], "relaxed_in": "r²SCAN", "before_relaxation": {"source": "a calculated one from the Open Quantum Materials Database", "space_group": "P4/mmm", "cell": {"a": 4.516, "c": 6.396}, "sites": [["Nb", "1a", 0, 0, 0], ["W", "1b", 0, 0, 0.5], ["W", "1c", 0.5, 0.5, 0], ["W", "4i", 0, 0.5, 0.2522], ["Mo", "1d", 0.5, 0.5, 0.5]]}}, "notes_on_the_results": {"notes": ["The relaxed crystal is itself among the listed phases, one from OQMD.", "No lower state came from starting with parallel spins."]}, "run_times": {"relaxation_and_ground_state": ["The learned potential PET-MAD, first guess at the structure, which DFT may not use (8 atoms): 12 s on 4 vCPUs (AMD EPYC).", "r²SCAN single point, 5 runs (8 atoms): from 8 s (256 k-points, light settings) to 14 s (640 k-points) on 4 vCPUs (AMD EPYC), summing to 54 s.", "r²SCAN relaxation (8 atoms, 256 k-points, 5 steps): 15 s on 4 vCPUs (AMD EPYC).", "r²SCAN relaxation (8 atoms, 640 k-points, 4 steps): 7 s on 16 vCPUs (AMD EPYC).", "r²SCAN single point with band energies (8 atoms, 360 k-points, bands at 186 k-points): 15 s on 4 vCPUs (AMD EPYC).", "r²SCAN single point with density of states (8 atoms, 245 k-points, 1,960-point k-mesh for the density of states): 14 s on 4 vCPUs (AMD EPYC).", "r²SCAN+SOC single point with density of states (8 atoms, 245 k-points, 1,960-point k-mesh for the density of states): 19 s on 16 vCPUs (AMD EPYC).", "Together these used 14 vCPU-minutes."]}}